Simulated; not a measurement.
{"formula": "Zr3Rh2Sn3", "space_group": "P-62m", "property": "plasma frequency and Fermi velocity", "method": {"name": "r²SCAN", "program": "The DFT code and BoltzTraP2 26.3.1", "known_error": "In our tests on 28 metals, its plasma frequencies missed the measured ones by 13% in the median and were mostly too high, most of all in the magnets Fe and FeSn, at 1.7 and 2.6 times the measured."}, "notes": ["BoltzTraP2 interpolated the bands from 280 irreducible k-points. The sums over the Fermi surface are at 300 K, without spin–orbit coupling. The plasma frequency is Drude's, unscreened. All electrons are taken to have one mean free path λ, which isn't calculated. Correlations that make electrons heavier are left out."], "values": {"plasma_frequency_eV": 3.28, "rms_fermi_velocity_1e5_m_per_s": 3.78, "resistivity_times_mean_free_path_1e-16_ohm_m2": 18.9, "lowest_plasma_frequency_eV": 2.79, "highest_plasma_frequency_eV": 4.09, "resistivity_times_mean_free_path_along_best_axis_1e-16_ohm_m2": 12.7, "resistivity_times_mean_free_path_along_worst_axis_1e-16_ohm_m2": 25.0}, "structure": {"cell": {"a": 7.468, "c": 3.341}, "sites": [["Zr", "3f", 0.3961, 0, 0], ["Rh", "2d", "1/3", "2/3", 0.5], ["Sn", "3g", 0.747, 0, 0.5]], "relaxed_in": "r²SCAN", "starting_structure": "a calculated one from the Alexandria database"}, "ground_state": {"method": "r²SCAN", "program": "dft", "energy_above_hull_meV_per_atom": 89, "magnetic_order": "none"}, "notes_on_the_results": {"notes": ["The plasma frequency is 2.79 eV in the ab plane and 4.09 along c, with a root mean square of 3.28. On their own k-mesh, these sums have 0.58 states per eV and atom at the Fermi level.", "The resistivity times λ is 25.0 × 10⁻¹⁶ Ω m² in the ab plane and 12.7 along c, with a harmonic mean of 18.9."]}, "run_times": {"this_property": ["r²SCAN single point with band energies, 2 runs (8 atoms, 324 k-points): 24 s (bands at 64 k-points) and 25 s (bands at 132 k-points) on 4 vCPUs.", "r²SCAN single point with band energies, 3 runs (8 atoms, 324 k-points): from 13 s (bands at 280 k-points) to 22 s (bands at 320 k-points) on 16 vCPUs, summing to 56 s.", "BoltzTraP2, band interpolation and Boltzmann transport, 3 runs (8 atoms, 6 bands): from 5 s (64 irreducible k-points) to 7 s (132 irreducible k-points) on 4 vCPUs (Intel Xeon), summing to 17 s.", "Together these used 19 vCPU-minutes."]}}